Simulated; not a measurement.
{"formula": "Fe3Al2Ge3", "space_group": "P-1", "property": "magnetic moments under pressure", "method": {"name": "r²SCAN, from cells of slightly less and more volume with the shape and atoms relaxed, at 0 K", "program": "dft", "known_error": "In our tests of r²SCAN on three strongly magnetic metals, the net moment's fall with pressure was within 12% of the measured one in two of them, but three times too small in YFe₂, and in 29 crystals whose d ln m/d ln V was 1 or more, another meta-GGA found no magnetic order in half, and typically differed by a factor of two in the rest."}, "notes": ["The remaining notes are on the crystal's structure and ground state.", "r²SCAN puts the magnetic metals Cr, Fe and Co too low in energy beside many of their compounds, so one that has been made can seem unstable, most of all where that element is among its competing phases.", "r²SCAN can give a metal moments that are too large, or that the real one lacks, and can choose the wrong order."], "caution": "The crystal's structure or ground state is in some doubt; see the notes after the results.", "values": {"log_moment_slope_with_log_volume": 4.68, "hydrostatic_bulk_modulus_GPa": 105}, "structure": {"cell": {"a": 4.775, "b": 6.446, "c": 7.726, "alpha": 101.56, "beta": 106.86, "gamma": 100.73}, "sites": [["Fe", "2i", 0.0368, 0.2989, 0.415], ["Fe", "2i", 0.1335, 0.3215, 0.0524], ["Fe", "2i", 0.3586, 0.0198, 0.2275], ["Al", "2i", 0.0533, 0.6412, 0.2671], ["Al", "2i", 0.4084, 0.6708, 0.0491], ["Ge", "2i", 0.1821, 0.9779, 0.8848], ["Ge", "2i", 0.2745, 0.0406, 0.529], ["Ge", "2i", 0.4574, 0.5891, 0.6586]], "relaxed_in": "r²SCAN", "starting_structure": "a guess, made by putting other elements into another crystal's structure, and relaxing or resizing it with learned potentials"}, "ground_state": {"method": "r²SCAN", "program": "dft", "energy_above_hull_meV_per_atom": 111, "magnetic_order": "antiferromagnetic"}, "notes_on_the_results": {"notes": ["With 2% less and more volume (steps of 0.02 in ln V), and the shape and atoms relaxed, in the same magnetic order, the pressure changes by +2.19 and −2.02 GPa, which is a bulk modulus of 105 GPa. Each 1% of volume changes a by 0.33%, b by 0.32% and c by 0.38%, and the angles too.", "The integral of the spin density's size, which is 0.63 μB per atom, changes by −9.91% when squeezed and by +8.82% when stretched, so d ln m/d ln V is 4.68.", "The remaining notes are on the crystal's structure and ground state.", "Against the structure on which the magnetic orders were first compared, the lowest one's relaxation strains the crystal by up to 1.4% and shifts atoms by up to 0.04 Å."]}, "run_times": {"this_property": ["r²SCAN relaxation in a fixed cell, 9 runs (32 atoms, 252 k-points, spin-polarised): from 3.9 min (2 steps) to 7.7 min (4 steps) on 16 vCPUs (AMD EPYC), summing to 48 min."]}}